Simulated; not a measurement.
{"formula": "Y3C", "space_group": "Immm", "property": "electron–phonon coupling and superconductivity", "method": {"name": "An attempt at harmonic phonons and their coupling to the electrons by linear response in r²SCAN, without spin–orbit coupling, and then at the isotropic Eliashberg equations, with an assumed μ* of 0.13, the conventional value (arXiv:cond-mat/9604124), which we take at the phonons' root mean square energy", "program": "dft", "known_error": "In our tests on 39 superconductors it gave 0.3 to 5.5 times the measured transition temperature, and typically 1.3 times, on 20 its λ was typically 1.5 times the value inferred from experiment, and a few metals that hardly superconduct, or don't, got transitions of up to 12 K."}, "notes": ["Spin fluctuations are left out, and if they are strong here they would lower the transition, or remove it.", "The second relaxation and the linear response have no dispersion forces.", "The remaining notes are on the crystal's structure and ground state.", "r²SCAN+rVV10 can give a metal moments that are too large, or that the real one lacks, and can choose the wrong order."], "caution": "Some of these results are doubtful; see the notes after them.", "values": {"electron_phonon_coupling_lambda": null, "superconducting_temperature_K": null}, "structure": {"cell": {"a": 3.63, "b": 5.02, "c": 11.316}, "sites": [["Y", "2a", 0, 0, 0], ["Y", "4i", 0, 0, 0.3515], ["C", "2d", 0.5, 0, 0.5]], "relaxed_in": "r²SCAN+rVV10", "starting_structure": "a calculated one from the Alexandria database"}, "ground_state": {"method": "r²SCAN+rVV10", "program": "dft", "energy_above_hull_meV_per_atom": 51, "magnetic_order": "antiferromagnetic"}, "notes_on_the_results": {"notes": ["No value is given. The ground state has moments, which a run in PBEsol didn't keep, and this calculation is of the crystal without them.", "The run's numbers follow all the same. They may be far off.", "The DFT code relaxed the crystal again in r²SCAN, where its volume is 0.4% larger. Linear response gave its harmonic phonons and their coupling to the electrons, on a mesh that stands for a supercell 11 Å wide. The electrons' smearing of 0.4 eV, with which the phonons were calculated, can hide a weak charge-density wave. For the sums over the Fermi surface, the phonons and their coupling were interpolated onto a much denser mesh.", "Coupling: λ = 0.67, with 1.34 states per eV per atom at r²SCAN's Fermi level. The density of states is averaged over much less than 0.1 eV, and a mean over that range differs from it. The phonons that couple have a logarithmic mean of 17.1 meV and a root mean square of 25.0 meV, so λ⟨ω²⟩ = 420 meV². That product goes inversely as the mass of the atoms that move, so it weighs light atoms most, and compares the strength of scattering only between crystals of like masses. The highest phonon is 53.0 meV.", "Phonons under 16.0 meV give half of λ. By wavevector, the 41% of the zone that couples most strongly gives half. The three lowest of the 12 branches give 35%. By the atoms that move, Y gives 0.52 and C gives 0.16.", "Transition: the isotropic Eliashberg equations give 4.1 K with an assumed repulsion of μ* = 0.13 at the phonons' root mean square energy, 5.7 K with 0.10 and 2.8 K with 0.16. McMillan's formula gives 4.7 K, and Allen and Dynes's 4.9 K.", "The anisotropic equations, which let the gap vary over the Fermi surface as it can in a clean crystal, and follow the density of states away from the Fermi level, give 4.9 K. At a quarter of that temperature, the middle 90% of the states at the Fermi level have gaps of 0.54 to 0.87 meV, a spread of 44% of their mean.", "The coupling makes the electrons 1 + λ = 1.67 times as heavy, and with that their heat capacity over the temperature is γ = 21.07 mJ/(mol K²) per formula unit. The bands alone give a plasma energy of E = 2.6 eV and a Fermi speed of v = 0.23 × 10⁶ m/s, in the mean over directions. Without defects, the London penetration depth is then ħc√(1 + λ)/E = 96 nm. Mitrović's fit gives a superconducting gap of Δ = 0.633 meV for the isotropic transition, and so a coherence length of ħv/(πΔ(1 + λ)) = 45.1 nm.", "With an eighth of the points on the mesh for the Fermi surface, λ comes out within 1%, and the transition within 0.1 K. The full mesh's density of states is within 3% of the converged one. The phonons' own mesh wasn't refined. The phonons were calculated directly at none of the wavevectors that would double the primitive cell, so an instability there could be missed."]}, "run_times": {"this_property": ["r²SCAN single point (4 atoms, 96 k-points): 5 s on 4 vCPUs (Intel Xeon).", "r²SCAN relaxation (4 atoms, 432 k-points, 5 steps): 13 s on 4 vCPUs (Intel Xeon).", "r²SCAN relaxation (4 atoms, 1,944 k-points, 3 steps): 10 s on 16 vCPUs (AMD EPYC).", "r²SCAN DFPT electron–phonon coupling with its ground state, Boltzmann resistivity and Eliashberg equations (4 atoms, 405 k-points, 15-point q-mesh, 7,680-point fine k- and q-mesh): 2.0 h on 16 vCPUs (Intel Xeon).", "Together these used 31 vCPU-hours."]}}